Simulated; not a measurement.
{"title": "Infrared bands before and after a step. SiCl₂(g) + Cl* → SiCl₃*, at a surface Ge atom next to Ge on Cl-covered Si(001)-2×1", "sort": "insertion in a surface bond", "process": "epitaxy on Si from the vapour, or its doping, pretreatment or contamination", "equation": "SiCl₂(g) + Cl* → SiCl₃*", "surface": "Cl-covered Si(001)-2×1: rows of dimers, eight to a cell. Each dangling bond bears Cl. The site is the two atoms of one dimer (Ge and Ge), which each bear Cl. The step takes place at the first of those two atoms. In the equation, * marks a group on the surface.", "molecules": ["dichlorosilylene"], "series": [{"series": "insertion in a surface bond, as the site's atoms change (reaction: SiCl₂(g) + Cl* → SiCl₃*; crystal: Si; face: (001)-2×1; cover of the other sites: Cl)", "what_changes": "the site's atoms", "here": "at a surface Ge atom next to Ge"}, {"series": "insertion in a surface bond, as the reaction changes (crystal: Si; face: (001)-2×1; cover of the other sites: Cl; at a surface Ge atom next to Ge)", "what_changes": "the reaction", "here": "SiCl₂(g) + Cl* → SiCl₃*"}], "method": {"structures": "The slab has 7 atomic layers, and was built at the bulk's r²SCAN+rVV10 lattice constants. Its lowest two layers are held, as is the underside's ending of H. The top's reconstruction and cover were chosen, and weren't tested against others. A learned potential (or in a few steps a rule) proposed the step's product, and r²SCAN+rVV10 in our DFT code relaxed it and the surface before the step. Lower forms may exist. The periodic cell is 15.37 by 15.37 Å at 90°, with about 10 Å of vacuum along z. For this record each method relaxed all but the 64 held atoms again, in that same cell, by our quasi-Newton optimiser on VASP's forces, to 0.015 eV/Å unless a doubt says otherwise.", "dft": "Plane-wave PAW DFT in VASP 6.6.1, with a cutoff of 520 eV, the single k-point (0.25, 0.25), Gaussian smearing of 0.02 eV, a dipole correction, and no spin unless a note says so. A value is r²SCAN+rVV10's unless it names another method.", "vibrations": "Each method's force constants are from central differences of its forces, at ±0.03 Å, or ±0.015 Å for an H on C, N, O, F or another H. Only the atoms whose positions are listed move: the added and the reacting groups, some other groups whose bond to H the step stretches, shortens or turns, and some of the atoms that hold them. The others are held in place, and atoms that a translation of the slab relates share their constants.", "bands": "A band gathers nearby modes with one assignment, and gives their summed intensity and their mean wavenumber, weighted by the intensities of r²SCAN+rVV10's modes. Another method's modes, and those with every moving H replaced by D, are matched by overlap, and left out where that is poor. Modes under 300 cm⁻¹ aren't given, nor the slab's own, nor most that are dark because like groups move out of phase. A band's coupling is the kinetic energy that the held neighbours would have as free masses, as a share of its own. It's stated from 4%, where the band is less sure, and the band is left out from 8%, or from 30% for a ligand's own motion. Some that are given still lie among the slab's own phonons, and would mix with them.", "assignments": "Our code makes the assignments, by each bond's share of the potential energy and the bends' kinetic energies. Shares are rough for bends, and for bonds in a ring or a bridge, so a name with a share under half is unsure too. “On” lists a group's bonded neighbours, and a dash says nothing of a bond's order. Symmetric and antisymmetric compare a bridge's bonds to like atoms, and otherwise the like bonds of the atom that is named first. A skeletal bend changes the directions of the named atom's bonds to heavy atoms. Its share is scaled down above 1100 cm⁻¹, where such motion is mostly recoil. A force constant is the Cartesian one between the bond's two atoms, along the bond, and not a valence one.", "intensities": "An intensity is the usual double-harmonic one, per mole of cells, for only the named directions of the field. The normal one is from the slope of the whole cell's dipole, so it includes the slab's screening, and is that for a field in the vacuum. That slope is found from the forces in fields of ±0.1 V/Å. The in-plane one sums both directions, from PBEsol's Born charges by perturbation theory, with no dipole correction. These are rough on so few k-points, and what their sum misses zero by is taken off the slab's own heavy atoms. "}, "known_errors": ["Against 31 measured bands of groups on semiconductors, r²SCAN+rVV10's wavenumbers (with anharmonicity for stretches of H, and otherwise harmonic) are a median 0.6% off, or 12 cm⁻¹, with 12 too high. 30 are within 6%, and the worst is 7% off. Of 23 differences of 20 cm⁻¹ or more between like bands, 23 have the right sign, and their median error is 30%. That passed our marks, which were a median of 2.5%, nine in ten within 6%, four signs in five, and differences to 50%.", "Intensities weren't checked on surfaces. In 21 measured bands of 8 small gases, r²SCAN+rVV10's are a median 18% off, and lie between 0.7 and 1.6 times the measured ones, which are themselves unsure by 10 to 20%.", "On 10 structures, letting one more shell of atoms move moved the bands above 1200 cm⁻¹ by a median of under 0.1% (at most 0.9%), and moved or split the lower ones by a median 0.7% (at most 7.4%). The former's intensities of over 10 km/mol changed by a median of under 1% (at most 87%).", "On 10 structures, a cutoff of 800 eV with finer grids (or on a metal a finer k-mesh and semicore shells) moved the bands above 1200 cm⁻¹ by a median 0.4% (at most 0.9%), and moved or split the lower ones by a median 0.2% (at most 2.1%). The former's intensities of over 10 km/mol changed by a median 3% (at most 25%).", "Wavenumbers are unscaled, and are for this one structure at rest, with its periodic images moving in phase. Overtones, Fermi resonances, line widths, temperature, other conformers and sites, and coupling to groups that are held are all left out."], "before_the_step": {"moving_atoms": "GeCl", "modes_given": "1 of 6", "bands": [{"assignment": "Ge–Cl stretch of Cl on Ge", "at": "Cl159", "modes": 1, "harmonic_per_cm": {"r²SCAN+rVV10": 405, "rev-vdW-DF2": 386, "PBEsol": 396}, "normal_intensity_km_per_mol": {"r²SCAN+rVV10": 8.3, "rev-vdW-DF2": 7.4, "PBEsol": 7.5}, "in_plane_intensity_km_per_mol": {"PBEsol": 21}, "bond_Å": {"r²SCAN+rVV10": 2.162, "rev-vdW-DF2": 2.179, "PBEsol": 2.162}, "force_constant_eV_per_Å2": 12.9}], "agreement": "rev-vdW-DF2's wavenumbers lie a mean 4.7% below r²SCAN+rVV10's. PBEsol's wavenumbers lie a mean 2.2% below r²SCAN+rVV10's.", "positions_Å": "Ge11 8.36 7.69 13.75; Cl159 7.61 7.69 15.77"}, "after_the_step": {"moving_atoms": "GeSiCl₃", "modes_given": "4 of 15", "bands": [{"assignment": "antisymmetric Si–Cl stretch of Cl on Si", "at": "Cl159 Cl162 Cl163", "modes": 2, "harmonic_per_cm": {"r²SCAN+rVV10": 591, "rev-vdW-DF2": 568, "PBEsol": 581}, "range_per_cm": [583, 597], "by_field_per_cm": {"normal": 583, "in_plane": 592}, "normal_intensity_km_per_mol": {"r²SCAN+rVV10": 24, "rev-vdW-DF2": 24, "PBEsol": 22}, "in_plane_intensity_km_per_mol": {"PBEsol": 240}, "bond_Å": {"r²SCAN+rVV10": 2.03, "rev-vdW-DF2": 2.047, "PBEsol": 2.037}, "force_constant_eV_per_Å2": 15.8}, {"assignment": "symmetric Si–Cl stretch of Cl on Si", "at": "Cl159 Cl162", "share_percent": 72, "mixed_with": "Ge–Si stretch of Si on three Cl and Ge (19%)", "modes": 1, "harmonic_per_cm": {"r²SCAN+rVV10": 510, "rev-vdW-DF2": 489, "PBEsol": 498}, "normal_intensity_km_per_mol": {"r²SCAN+rVV10": 20, "rev-vdW-DF2": 18, "PBEsol": 19}, "in_plane_intensity_km_per_mol": {"PBEsol": 120}, "bond_Å": {"r²SCAN+rVV10": 2.035, "rev-vdW-DF2": 2.052, "PBEsol": 2.041}, "force_constant_eV_per_Å2": 15.3}, {"assignment": "Ge–Si stretch of Si on three Cl and Ge", "at": "Si161", "share_percent": 41, "mixed_with": "symmetric Si–Cl stretch of Cl on Si (30%); skeletal bend at Si on three Cl and Ge (19%)", "modes": 1, "harmonic_per_cm": {"r²SCAN+rVV10": 326, "rev-vdW-DF2": 311, "PBEsol": 314}, "normal_intensity_km_per_mol": {"r²SCAN+rVV10": 0.6, "rev-vdW-DF2": 0.3, "PBEsol": 0.4}, "in_plane_intensity_km_per_mol": {"PBEsol": 3.7}, "bond_Å": {"r²SCAN+rVV10": 2.389, "rev-vdW-DF2": 2.403, "PBEsol": 2.395}, "force_constant_eV_per_Å2": 8.5}], "agreement": "rev-vdW-DF2's wavenumbers lie a mean 4.2% below r²SCAN+rVV10's, and it agrees on the order of 2 of 2 pairs of bands 20 to 200 cm⁻¹ apart. PBEsol's wavenumbers lie a mean 2.6% below r²SCAN+rVV10's, and it agrees on the order of 2 of 2 pairs of bands 20 to 200 cm⁻¹ apart.", "positions_Å": "Ge11 8.37 7.70 13.87; Cl159 5.99 5.98 15.78; Si161 7.50 7.33 16.06; Cl162 8.92 6.49 17.24; Cl163 6.71 8.92 17.04"}, "run_times": ["r²SCAN+rVV10 relaxation in VASP, after a rough warm-up in PBEsol, 2 runs (160 to 163 atoms): 1,100 to 1,454 s each on 32 vCPUs (AMD EPYC).", "r²SCAN+rVV10 force constants and dipole derivatives by finite differences in VASP, after a rough warm-up in PBEsol, 3 runs (160 to 163 atoms): 2,563 to 15,410 s each on 32 vCPUs (AMD EPYC, Intel Xeon).", "r²SCAN+rVV10 forces in two fields along the normal in VASP, after a rough warm-up in PBEsol, 2 runs (160 to 163 atoms): 1,628 to 1,644 s each on 32 vCPUs (AMD EPYC).", "rev-vdW-DF2 relaxation in VASP, after a rough warm-up in PBEsol, 2 runs (160 to 163 atoms): 1,731 to 1,772 s each on 16 vCPUs (AMD EPYC, Intel Xeon).", "rev-vdW-DF2 force constants and dipole derivatives by finite differences in VASP, after a rough warm-up in PBEsol, 2 runs (160 to 163 atoms): 6,994 to 15,060 s each on 16 vCPUs (AMD EPYC, Intel Xeon).", "rev-vdW-DF2 forces in two fields along the normal in VASP, after a rough warm-up in PBEsol, 2 runs (160 to 163 atoms): 1,664 to 1,792 s each on 16 vCPUs (AMD EPYC).", "PBEsol relaxation in VASP, after a rough warm-up in PBEsol, 2 runs (160 to 163 atoms): 727 to 1,000 s each on 16 vCPUs (AMD EPYC, Intel Xeon).", "PBEsol force constants and dipole derivatives by finite differences in VASP, after a rough warm-up in PBEsol, 2 runs (160 to 163 atoms): 3,076 to 8,438 s each on 16 vCPUs (AMD EPYC, Intel Xeon).", "PBEsol Born charges by perturbation theory in VASP, after a rough warm-up in PBEsol, 2 runs (160 to 163 atoms): 4,109 to 4,537 s each on 16 vCPUs (AMD EPYC).", "PBEsol forces in two fields along the normal in VASP, after a rough warm-up in PBEsol, 2 runs (160 to 163 atoms): 950 to 1,327 s each on 16 vCPUs (AMD EPYC)."]}